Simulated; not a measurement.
{"title": "H₂(g) + C₂H₅* → H* + C₂H₆(g), at a surface In atom on InN(11-20)", "sort": "exchange with a surface group", "process": "epitaxy on InN from the vapour, or its doping, pretreatment or contamination", "equation": "H₂(g) + C₂H₅* → H* + C₂H₆(g)", "surface": "InN(11-20): the unreconstructed a-plane. It is clean but for the reacting site. The site is two bonded surface atoms (In and N), of which the first bears C₂H₅ and the second H. The step takes place at the first of those two atoms. In the equation, * marks a group on the surface.", "molecules": ["hydrogen"], "series": [{"series": "exchange with a surface group, as the crystal changes (reaction: H₂(g) + C₂H₅* → H* + C₂H₆(g); face: (11-20); cover of the other sites: none; other atom's group: H)", "what_changes": "the crystal", "here": "InN, at a surface In atom"}, {"series": "exchange with a surface group, as the reaction changes (crystal: InN; face: (11-20); cover of the other sites: none; other atom's group: H; at a surface In atom)", "what_changes": "the reaction", "here": "H₂(g) + C₂H₅* → H* + C₂H₆(g)"}, {"series": "exchange with a surface group, as the face changes (reaction: H₂(g) + C₂H₅* → H* + C₂H₆(g); crystal: InN; cover of the other sites: none; other atom's group: H; at a surface In atom)", "what_changes": "the face", "here": "(11-20)"}], "method": {"slab": "The slab has 5 atomic layers, and was built at the bulk's r²SCAN+rVV10 lattice constants. Its lowest layer is held, as is the underside's ending of H. The top's reconstruction and cover were chosen, and weren't tested against others. For this record DFT relaxed all but the 32 held atoms of the slab's 104 (In₄₀C₂H₂₂N₄₀), in a periodic cell of 12.25 by 11.41 Å at 90° (1.40 nm²) that is 25 Å high.", "dft": "Plane-wave PAW DFT in our DFT code, with a cutoff of 510 eV (around which the plane waves fade out), a 2×2 mesh of k-points shifted from Γ by 0.5 and 0.5 of a step, Gaussian smearing of 0.02 eV and a dipole correction. Each gas is one molecule in a box, at the same cutoff. Structures were converged on r²SCAN+rVV10's own forces, to 0.03 eV/Å unless a doubt says otherwise, by our optimiser, in which a learned potential only chooses the next point. Each energy is then a single point with a search for lower electronic states, magnetic ones included. The values in HSE06-D3(BJ), rev-vdW-DF2 and RPBE are such single points on r²SCAN+rVV10's structures, and not those methods' own minima or saddles. RPBE has no dispersion term, so can put a state that dispersion binds, as it does a large adsorbed molecule, far too high.", "search": "Paths were searched with the potential PET-MAD (PET-MAD-S 1.6, learned from r²SCAN without spin), with D3(BJ) added. From 1 choice of reacting atoms it relaxed 112 poses with the bonds half made, tried to climb from 16 of them to saddles, and drove the bonds from 10 other starts, and found 26 paths, repeats included. 5 of the lowest paths were then tried in DFT. The record gives one that runs downhill from the gas if there is one, and otherwise the lowest, preferring those without side reactions. Each saddle has a negative curvature in DFT, and was followed down on both sides. A lower path, or another reaction altogether, may exist. Any barrier between the gas and the path's start wasn't searched for in DFT.", "zero_point_terms": "They are harmonic, from the vibrations of 14 atoms at and around the reacting bonds, with all the others held. Each is for r²SCAN+rVV10's own states, and needn't suit a method whose value is between others.", "warnings": "The optimiser's points go through the program's interface for dynamics, which can warn of a trajectory's energy whenever the search jumps to an unrelated structure. A real change of electronic state at a given structure shows against its single point, and is then listed as a doubt."}, "known_errors": ["This sort of step hasn't been checked against measurements. Where 17 of our saddles' energies from the gas were set against experiments, mostly for small molecules on silicon and metals, r²SCAN+rVV10 was off by 0.38 eV on average (70% of their mean size), and too low in 16. On the same structures the error was 0.30 eV (55%) in rev-vdW-DF2, 0.28 eV (51%) in RPBE.", "In 94 random steps of this kind, a second search with two to four times the tries found a path more than 0.1 eV lower, or one with no barrier, in 6, where barriers averaged 1.0 eV. Six slower ones hadn't ended, and neither search can find a mechanism that wasn't among its routes.", "On our structures, mostly of non-metals, VASP's single points repeated 133 of r²SCAN+rVV10's barriers to 0.008 eV on average (1% of their mean size), and 159 reaction energies to 0.012 eV (1%). A finer k-mesh moved such values by under 0.01 eV on average (under 1%), and by 0.17 eV at most.", "Energies are electronic ones, extrapolated to no smearing, with no zero-point, thermal or entropy terms and no spin–orbit coupling. They hold for this slab and coverage, and the slab's size wasn't varied for this case."], "reacting_bonds": {"site_and_mechanism": "the molecule's H atom bonds to the surface group's C atom, and the rest of the molecule stays on the surface", "bonds_to_form": ["H106–C98"], "bonds_to_break": ["H105–H106", "In10–C98"], "pairs_that_the_search_drew_together": ["H105–In10"]}, "outcome": "One saddle was found on the path.", "values": [{"quantity": "barrier", "definition": "The energy of the saddle less that of the path's start.", "eV": {"r²SCAN+rVV10": 1.09, "HSE06-D3(BJ)": 1.2, "rev-vdW-DF2": 1.11, "RPBE": 1.25}, "agreement": "The slab's 3 methods with dispersion span 0.11 eV, or 10% of r²SCAN+rVV10's value.", "zero_point_term_to_add_eV": {"r²SCAN+rVV10": -0.04}}, {"quantity": "saddle's energy from the gas", "definition": "The energy of the saddle less that of the reactants apart. It's negative where the saddle lies below the gas's level.", "eV": {"r²SCAN+rVV10": 0.98, "HSE06-D3(BJ)": 1.07, "rev-vdW-DF2": 1.05, "RPBE": 1.32}, "agreement": "The slab's 3 methods with dispersion agree on the sign, and span 0.09 eV, or 9% of r²SCAN+rVV10's value. RPBE, without dispersion, has the same sign as r²SCAN+rVV10.", "zero_point_term_to_add_eV": {"r²SCAN+rVV10": 0.05}}, {"quantity": "reverse barrier", "definition": "The energy of the saddle less that of the path's end.", "eV": {"r²SCAN+rVV10": 1.33, "HSE06-D3(BJ)": 1.39, "rev-vdW-DF2": 1.27, "RPBE": 1.38}, "agreement": "The slab's 3 methods with dispersion span 0.12 eV, or 9% of r²SCAN+rVV10's value.", "zero_point_term_to_add_eV": {"r²SCAN+rVV10": -0.14}}, {"quantity": "largest rise", "definition": "Each method's own largest rise from one state to a later one, between the reactants and the products, among the states that it calculated. In r²SCAN+rVV10 it's from the path's start to the saddle.", "eV": {"r²SCAN+rVV10": 1.09, "HSE06-D3(BJ)": 1.2, "rev-vdW-DF2": 1.11, "RPBE": 1.32}, "agreement": "The slab's 3 methods with dispersion span 0.11 eV, or 10% of r²SCAN+rVV10's value.", "zero_point_term_to_add_eV": {"r²SCAN+rVV10": -0.04}}, {"quantity": "adsorption energy", "definition": "The energy of the path's start less that of the reactants apart. It's negative where the gas binds, before it reacts. Only places near the reacting sites were searched.", "eV": {"r²SCAN+rVV10": -0.12, "HSE06-D3(BJ)": -0.14, "rev-vdW-DF2": -0.06, "RPBE": 0.07}, "agreement": "The slab's 3 methods with dispersion agree on the sign, and span 0.08 eV, or 67% of r²SCAN+rVV10's value. RPBE, without dispersion, has the opposite sign to r²SCAN+rVV10.", "zero_point_term_to_add_eV": {"r²SCAN+rVV10": 0.09}}, {"quantity": "reaction energy", "definition": "The energy of the products apart less that of the reactants apart. It's negative where the step releases energy. The surface after was relaxed from this path's end, and may not be in its lowest form.", "eV": {"r²SCAN+rVV10": 0.07, "HSE06-D3(BJ)": 0.12, "rev-vdW-DF2": 0.07, "RPBE": -0.25}, "agreement": "The slab's 3 methods with dispersion agree on the sign, and span 0.05 eV. RPBE, without dispersion, has the opposite sign to r²SCAN+rVV10.", "zero_point_term_to_add_eV": {"r²SCAN+rVV10": 0.17}}, {"quantity": "reaction energy to the lowest product found", "definition": "The same equation's energy, to the lowest product of a separate search over sites and conformers, which a learned potential proposed and DFT relaxed. No path to that product was calculated. This case's series take this value. In it In10 is bonded to H105, N12, N24 and N7; H105 is bonded to In10.", "eV": {"r²SCAN+rVV10": -0.36, "HSE06-D3(BJ)": -0.35, "rev-vdW-DF2": -0.31, "RPBE": -0.64}, "agreement": "The slab's 3 methods with dispersion agree on the sign, and span 0.05 eV, or 14% of r²SCAN+rVV10's value. RPBE, without dispersion, has the same sign as r²SCAN+rVV10."}, {"quantity": "reaction energy before anything leaves", "definition": "The energy of the path's end less that of the reactants apart.", "eV": {"r²SCAN+rVV10": -0.35, "HSE06-D3(BJ)": -0.32, "rev-vdW-DF2": -0.22, "RPBE": -0.07}, "agreement": "The slab's 3 methods with dispersion agree on the sign, and span 0.13 eV, or 37% of r²SCAN+rVV10's value. RPBE, without dispersion, has the same sign as r²SCAN+rVV10.", "zero_point_term_to_add_eV": {"r²SCAN+rVV10": 0.19}}, {"quantity": "desorption energy of what leaves", "definition": "The energy of the products apart less that of the path's end. It includes the surface's relaxation afterwards, and no barrier to it was searched for.", "eV": {"r²SCAN+rVV10": 0.42, "HSE06-D3(BJ)": 0.45, "rev-vdW-DF2": 0.29, "RPBE": -0.18}, "agreement": "The slab's 3 methods with dispersion agree on the sign, and span 0.16 eV, or 38% of r²SCAN+rVV10's value. RPBE, without dispersion, has the opposite sign to r²SCAN+rVV10.", "zero_point_term_to_add_eV": {"r²SCAN+rVV10": -0.02}}], "rate_constants": {"about": "log₁₀ of rates in s⁻¹ over one saddle at one site, by harmonic transition-state theory. Each takes its method's energies, and r²SCAN+rVV10's quantum vibrations of the atoms that the zero-point terms cover, with those under 50 cm⁻¹ raised to that. The spread is that of the methods with dispersion. It isn't the whole error, since tunnelling, other paths, anharmonic motion and the other atoms' entropy are left out. None is given where a barrier is too low for the theory, or from a molecule that the method binds by under 3kT. They haven't been checked against measurements, and aren't rates of growth or etching.", "tables": [{"of": "From the gas over the saddle. It's for a free site and an ideal gas at 1 Torr, and holds while adsorbed molecules mostly desorb again. None is given where they would mostly fill the site.", "rates": [{"celsius": 400, "log10_per_second": {"r²SCAN+rVV10": -3.9, "HSE06-D3(BJ)": -4.5, "rev-vdW-DF2": -4.4, "RPBE": -6.4}, "spread_in_decades": 0.6}, {"celsius": 550, "log10_per_second": {"r²SCAN+rVV10": -2.5, "HSE06-D3(BJ)": -3.1, "rev-vdW-DF2": -3.0, "RPBE": -4.6}, "spread_in_decades": 0.6}, {"celsius": 700, "log10_per_second": {"r²SCAN+rVV10": -1.6, "HSE06-D3(BJ)": -2.1, "rev-vdW-DF2": -2.0, "RPBE": -3.4}, "spread_in_decades": 0.5}]}, {"of": "Backwards from the path's end over the saddle. The molecule can desorb instead, so this doesn't rank gases by how readily they react.", "rates": [{"celsius": 400, "log10_per_second": {"r²SCAN+rVV10": 3.0, "HSE06-D3(BJ)": 2.5, "rev-vdW-DF2": 3.4, "RPBE": null}, "spread_in_decades": 0.9}, {"celsius": 550, "log10_per_second": {"r²SCAN+rVV10": 4.6, "HSE06-D3(BJ)": 4.2, "rev-vdW-DF2": 4.9, "RPBE": null}, "spread_in_decades": 0.7}, {"celsius": 700, "log10_per_second": {"r²SCAN+rVV10": 5.7, "HSE06-D3(BJ)": 5.4, "rev-vdW-DF2": 6.0, "RPBE": null}, "spread_in_decades": 0.6}]}]}, "notes": ["The first path began above the adsorbed complex, and had its top at +1.28 eV from the reactants apart in r²SCAN+rVV10. So the potential also drove the step's bonds from that complex, and DFT tried the lowest of those paths. This record gives the second path. The first's last energy is -0.20 eV."], "states": {"about": "All of these are r²SCAN+rVV10's, unless a key names another method. An atom's number is its place in the cell, and a bonded neighbour is any atom within about 1.3 times the sum of the covalent radii, which at a saddle can be a mere contact. Energies count from the surface before the step, with any arriving gas far away. An imaginary wavenumber is from DFT's curvature along a direction that the optimiser's model gave, so its size is a lower limit. Stiff vibrations are the harmonic ones above 1300 cm⁻¹, of the atoms around the reacting bonds alone. A slab's gap and edges are those of the whole thin slab at its k-points, surface states and underside included, so they aren't the material's own. Those points omit Γ, so they can overstate even the slab's gap, and serve only to compare states. Where a molecule has no bound empty level, its LUMO is a state of its box. The dipole is the whole cell's, and is positive where its positive end is on top.", "in_order": [{"state": "the surface before the step", "is": "a minimum", "lengths_Å": {"In10–C98": 2.18}, "bonded_neighbours_Å": {"In10": "N12 2.11, N24 2.21, N7 2.28, C98 2.18", "C98": "H104 1.09, H103 1.09, C99 1.53, In10 2.18"}, "bader_charges_e": {"In10": 1.45, "C98": -0.3}, "gap_eV": {"r²SCAN+rVV10": 1.24, "HSE06-D3(BJ)": 1.89}, "band_edges_from_the_vacuum_eV": {"r²SCAN+rVV10": {"highest_filled": -5.22, "lowest_empty": -3.97}, "HSE06-D3(BJ)": {"highest_filled": -5.6, "lowest_empty": -3.71}}, "dipole_e_Å": 0.45}, {"state": "the arriving gas", "is": "a molecule of H₂", "lengths_Å": {"H105–H106": 0.74}, "stiff_vibrations_per_cm": [4431], "bonded_neighbours_Å": {"H105": "H106 0.74", "H106": "H105 0.74"}, "bader_charges_e": {"H105": 0.0, "H106": 0.0}, "homo_lumo_gap_eV": {"r²SCAN+rVV10": 10.91, "HSE06-D3(BJ)": 11.48}}, {"state": "the path's start", "is": "a minimum", "energy_eV": -0.12, "lengths_Å": {"H106–C98": 3.15, "H105–H106": 0.75, "In10–C98": 2.18, "H105–In10": 3.54}, "bonded_neighbours_Å": {"In10": "N12 2.11, N24 2.21, N7 2.28, C98 2.18", "C98": "H103 1.09, H104 1.09, C99 1.53, In10 2.18", "H105": "H106 0.75", "H106": "H105 0.75"}, "bader_charges_e": {"In10": 1.45, "C98": -0.32, "H105": -0.01, "H106": 0.01, "sum over the atoms from the gas": 0.0}, "gap_eV": {"r²SCAN+rVV10": 1.28, "HSE06-D3(BJ)": 1.93}, "dipole_e_Å": 0.51}, {"state": "the saddle", "is": "a saddle", "energy_eV": 0.98, "lengths_Å": {"H106–C98": 1.52, "H105–H106": 0.98, "In10–C98": 2.35, "H105–In10": 3.18}, "angles_deg": {"H105–H106–C98": 156, "In10–C98–H106": 74}, "imaginary_wavenumber_per_cm": 978, "bonded_neighbours_Å": {"In10": "N12 2.08, N24 2.15, N7 2.24, C98 2.35", "C98": "H104 1.09, H103 1.11, C99 1.52, In10 2.35", "H105": "H106 0.98, In14 2.00", "H106": "H105 0.98"}, "bader_charges_e": {"In10": 1.53, "C98": -0.37, "H105": -0.33, "H106": 0.21}, "gap_eV": {"r²SCAN+rVV10": 1.34, "HSE06-D3(BJ)": 1.98}, "dipole_e_Å": 0.64, "other_bonds_since_the_reactants": "In14–H105 formed"}, {"state": "the path's end", "is": "a minimum", "energy_eV": -0.35, "lengths_Å": {"H106–C98": 1.1, "H105–H106": 2.5, "In10–C98": 2.82, "H105–In10": 4.21}, "bonded_neighbours_Å": {"In10": "N12 2.04, N24 2.10, N7 2.16", "C98": "H104 1.09, H106 1.10, H103 1.10, C99 1.52", "H105": "In14 1.74", "H106": "C98 1.10"}, "bader_charges_e": {"In10": 1.51, "C98": -0.03, "H105": -0.37, "H106": 0.02}, "gap_eV": {"r²SCAN+rVV10": 1.12, "HSE06-D3(BJ)": 1.73}, "dipole_e_Å": 0.61, "other_bonds_since_the_reactants": "In14–H105 formed"}, {"state": "the surface after the step", "is": "a minimum", "lengths_Å": {"H105–In10": 4.22}, "stiff_vibrations_per_cm": [1742, 3448], "bonded_neighbours_Å": {"In10": "N12 2.04, N24 2.09, N7 2.16", "H105": "In14 1.73"}, "bader_charges_e": {"In10": 1.45, "H105": -0.36}, "gap_eV": {"r²SCAN+rVV10": 1.06, "HSE06-D3(BJ)": 1.66}, "band_edges_from_the_vacuum_eV": {"r²SCAN+rVV10": {"highest_filled": -5.13, "lowest_empty": -4.07}, "HSE06-D3(BJ)": {"highest_filled": -5.45, "lowest_empty": -3.8}}, "dipole_e_Å": 0.41, "other_bonds_since_the_reactants": "In14–H105 formed"}, {"state": "the leaving gas", "is": "a molecule of C₂H₆", "lengths_Å": {"H106–C98": 1.09}, "bonded_neighbours_Å": {"C98": "H103 1.09, H106 1.09, H104 1.09, C99 1.52", "H106": "C98 1.09"}, "bader_charges_e": {"C98": 0.06, "H106": -0.02}, "homo_lumo_gap_eV": {"r²SCAN+rVV10": 8.37, "HSE06-D3(BJ)": 8.77}}]}, "structures": {"about": "Positions in Å of the reacting groups and the atoms that hold them, with the vacuum along +z. The slab is periodic in its plane, so two bonded atoms may be printed a cell apart. The minima and saddles are r²SCAN+rVV10's.", "the path's start": "N7 5.14 5.05 14.48; In10 7.29 5.79 14.73; N12 7.17 7.88 14.52; In14 11.40 8.73 14.34; N24 8.12 5.06 12.81; C98 8.05 4.94 16.59; C99 7.52 5.67 17.82; H100 6.44 5.60 17.90; H101 7.94 5.26 18.75; H102 7.77 6.73 17.80; H103 7.78 3.88 16.59; H104 9.14 5.00 16.52; H105 9.79 7.79 16.22; H106 10.22 7.18 16.12", "the saddle": "N7 5.26 5.07 14.51; In10 7.32 5.95 14.56; N12 7.12 8.01 14.49; In14 11.16 8.58 14.55; N24 8.15 5.05 12.78; C98 8.64 5.55 16.47; C99 8.17 6.27 17.73; H100 7.10 6.50 17.70; H101 8.36 5.68 18.63; H102 8.69 7.22 17.84; H103 8.10 4.59 16.35; H104 9.68 5.22 16.49; H105 9.89 7.48 15.63; H106 9.30 6.71 15.74", "the path's end": "N7 5.12 5.01 14.48; In10 7.08 5.92 14.34; N12 7.12 7.95 14.54; In14 11.18 8.63 14.75; N24 8.14 5.03 12.76; C98 8.40 5.10 16.70; C99 7.42 5.70 17.69; H100 6.67 6.33 17.21; H101 6.90 4.93 18.26; H102 7.95 6.35 18.40; H103 7.92 4.35 16.03; H104 9.18 4.52 17.19; H105 10.32 7.95 16.09; H106 8.94 5.86 16.12"}, "run_times": ["relaxations with the learned potential PET-MAD and D3(BJ) (104 atoms): 95 s on 8 vCPUs (Intel Xeon).", "search for the step's paths with the learned potential PET-MAD and D3(BJ), 2 runs (106 atoms): 761 to 2,278 s each on 16 vCPUs (AMD EPYC, Intel Xeon).", "r²SCAN+rVV10 relaxation in our DFT code, with the learned potential PET-MAD choosing the steps, 9 runs (98 to 106 atoms): 53 to 440 s each on 16 vCPUs (AMD EPYC, AMD EPYC 9755, Intel Xeon).", "r²SCAN+rVV10 single point in our DFT code, with a search for lower electronic states, 15 runs (98 to 106 atoms): 92 to 439 s each on 16 vCPUs (AMD EPYC, AMD EPYC 9755, Intel Xeon, Intel Xeon 6975P-C).", "r²SCAN+rVV10 relaxation of a molecule in our DFT code, with the learned potential PET-MAD choosing the steps, 3 runs (2 to 8 atoms): 15 to 32 s each on 8 vCPUs (AMD EPYC, AMD EPYC 9755).", "r²SCAN+rVV10 single point of a molecule in our DFT code, with a search for lower electronic states, 3 runs (2 to 8 atoms): 18 to 41 s each on 8 vCPUs (AMD EPYC, AMD EPYC 9755).", "r²SCAN+rVV10 search for saddles and their ends in our DFT code, with the learned potential PET-MAD choosing the steps, 2 runs (106 atoms): 1,454 to 1,928 s each on 16 vCPUs (AMD EPYC 9755, Intel Xeon).", "search for the lowest product with the learned potential PET-MAD and D3(BJ), 2 runs (106 atoms): 125 to 150 s each on 16 vCPUs (AMD EPYC).", "rev-vdW-DF2 single point in our DFT code, with a search for lower electronic states, 2 runs (98 to 104 atoms): 66 to 150 s each on 16 vCPUs (AMD EPYC).", "RPBE single point in our DFT code, with a search for lower electronic states, 2 runs (98 to 104 atoms): 58 to 71 s each on 16 vCPUs (AMD EPYC).", "HSE06-D3(BJ) single point in our DFT code, with a search for lower electronic states, 2 runs (98 to 104 atoms): 23 s each on one H100.", "ωB97M-V single point in our DFT code, with a search for lower electronic states, 2 runs (98 to 104 atoms): 59 to 61 s each on one H100.", "rev-vdW-DF2 single point of a molecule in our DFT code, with a search for lower electronic states, 3 runs (2 to 8 atoms): 9 to 47 s each on 8 vCPUs (AMD EPYC, AMD EPYC 9755, Intel Xeon).", "RPBE single point of a molecule in our DFT code, with a search for lower electronic states, 3 runs (2 to 8 atoms): 6 to 12 s each on 8 vCPUs (AMD EPYC, AMD EPYC 9755).", "HSE06-D3(BJ) single point of a molecule in our DFT code, with a search for lower electronic states, 3 runs (2 to 8 atoms): 9 to 36 s each on 8 vCPUs (AMD EPYC, AMD EPYC 9755, Intel Xeon).", "ωB97M-V single point of a molecule in our DFT code, with a search for lower electronic states, 2 runs (2 to 8 atoms): 22 to 140 s each on 8 vCPUs (AMD EPYC, Intel Xeon).", "rev-vdW-DF2 single points on 4 structures in our DFT code, with a search for lower electronic states, 2 runs (106 atoms): 343 to 1,104 s each on 16 vCPUs (AMD EPYC, AMD EPYC 9755).", "RPBE single points on 4 structures in our DFT code, with a search for lower electronic states, 2 runs (106 atoms): 424 to 813 s each on 16 vCPUs (AMD EPYC 9755, Intel Xeon).", "HSE06-D3(BJ) single points on 4 structures in our DFT code, with a search for lower electronic states, 2 runs (106 atoms): 83 to 95 s each on one H100.", "ωB97M-V single points on 4 structures in our DFT code, with a search for lower electronic states (106 atoms): 233 s on one H100.", "r²SCAN+rVV10 force constants by finite differences in our DFT code, 9 runs (98 to 106 atoms): 409 to 3,213 s each on 16 vCPUs (AMD EPYC, AMD EPYC 9755, Intel Xeon, Intel Xeon 6975P-C).", "r²SCAN+rVV10 force constants by finite differences in our DFT code, 3 runs (2 to 8 atoms): 22 to 361 s each on 8 vCPUs (AMD EPYC, AMD EPYC 9755, Intel Xeon).", "search for paths from the adsorbed complex with the learned potential PET-MAD and D3(BJ) (106 atoms): 2,347 s on 8 vCPUs (AMD EPYC 9755).", "r²SCAN+rVV10 search for a saddle in our DFT code, with the learned potential PET-MAD choosing the steps, 2 runs (106 atoms): 287 to 304 s each on 16 vCPUs (AMD EPYC 9755)."]}